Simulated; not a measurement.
{"formula": "PuHBr2", "space_group": "P6_3/mmc", "property": "relaxed structure and formation energy", "method": {"name": "r²SCAN+rVV10", "program": "dft", "known_error": "On compounds of Pa to Cm in our tests, with or without rVV10, it missed over 50 measured formation enthalpies by 0.07 to 0.08 eV per atom and 147 volumes by 2.2% on average."}, "notes": ["A learned potential took the relaxation's first steps, and DFT finished it. No distortion of lower symmetry was looked for, except any that an order of spins or orbitals brings, so the crystal may be unstable against one.", "The values with spin–orbit coupling rest on a further run, with no atom moved and the spins started along c. All the others leave it out. With Pa to Cm we haven't tested the coupling's effect on the formation energy against measurement, and it can differ much between functionals and between programs.", "The hull is built from a list of measured and predicted phases of these elements, in the same method. Most of those were relaxed by a learned potential and then loosely by DFT, which in a few left the potential's cell as it was.", "In our tests the cohesive energies of Th to Cm missed by up to 1 eV per atom.", "The density takes Pu's mass number as 244.", "The formation energy leaves out zero-point energy, which matters with so much hydrogen.", "A partly filled 5f shell has several states in r²SCAN, and a calculation can end in one that is up to 0.1 eV per atom above the lowest, with another gap and another ranking of the magnetic orders.", "The moments on plutonium are the spins alone, without the orbital moment, which opposes the spin and is usually as large or larger. The real moments on plutonium, and their order, may be quite different, or they may vanish. With five 5f electrons plutonium's real moment is about 1 μB at most, and with six it is zero, so a larger spin here doesn't mean a larger real moment.", "Plutonium has no stable isotope, so this crystal is radioactive.", "Its gap is called direct or indirect in the zone of the magnetic cell, which is 4 times as large as the crystal's primitive cell and folds its bands. r²SCAN puts the filled 5f levels of plutonium too high and the empty ones too low, so the real gap may be much wider than r²SCAN's, as it was by 1.5 to 2 eV in our tests of three dioxides.", "With spin–orbit coupling a gap in r²SCAN+rVV10 is usually too narrow, so it needn't be nearer the real one than the gap without.", "r²SCAN+rVV10 can choose the wrong magnetic order, or give one to a crystal that really has none."], "caution": "Some of these results are doubtful; see the notes after them.", "values": {"formation_energy_eV_per_atom": -1.549, "energy_above_hull_meV_per_atom": 0, "cohesive_energy_eV_per_atom": 3.8, "band_gap_eV": 0.67, "gap_is_direct": false, "least_direct_gap_eV": 0.69, "density_g_per_cm3": 7.18, "volume_Å3_per_atom": 23.41, "magnetic_order": "antiferromagnetic", "kind_of_order_is_decided_in_this_method": false, "net_moment_μB_per_formula_unit": 0.0, "formation_energy_with_spin_orbit_eV_per_atom": -1.531, "band_gap_with_spin_orbit_eV": 0.51, "dimensions_of_bonding": 2, "is_polar": false, "nearest_neighbours_Å": {"Pu–H": 2.27, "Pu–Br": 2.99}, "neighbours": {"Pu": "3 H at 2.27 Å and 6 Br at 2.99 Å", "H": "3 Pu at 2.27 Å", "Br": "3 Pu at 2.99 Å"}, "shortest_distances_of_other_pairs_Å": {"Pu–Pu": 3.94}, "lowest_mixture_of_other_formulas": [{"formula": "PuBr3", "space_group": "C2/m", "share_of_atoms": 0.667, "formation_energy_eV_per_atom": -1.936, "structure_is_from": "the Materials Project"}, {"formula": "PuH3", "space_group": "P6_3/mmc", "share_of_atoms": 0.333, "formation_energy_eV_per_atom": -0.588, "structure_is_from": "the Materials Project"}], "energy_above_that_mixture_meV_per_atom": -62}, "structure": {"cell": {"a": 3.937, "c": 13.955}, "sites": [["Pu", "2b", 0, 0, 0.25], ["H", "2c", "1/3", "2/3", 0.25], ["Br", "4f", "1/3", "2/3", 0.6112]], "relaxed_in": "r²SCAN+rVV10", "before_relaxation": {"source": "a calculated one, made by putting other elements into a structure from the Materials Project or the Crystallography Open Database and relaxing it with the learned potential PET-OMat", "space_group": "P6_3/mmc", "cell": {"a": 3.922, "c": 15.201}, "sites": [["Pu", "2b", 0, 0, 0.25], ["H", "2c", "1/3", "2/3", 0.25], ["Br", "4f", "1/3", "2/3", 0.6216]]}}, "notes_on_the_results": {"notes": ["Through its 3 H and 6 Br, Pu shares faces with 6 Pu.", "The strongest bonds, judged by their lengths, form layers, and the shortest contact between those is Br–Br at 3.85 Å.", "The formation energy is relative to distorted δ-Pu (not its usual form, antiferromagnetic in r²SCAN+rVV10, unlike the real metal), H₂ molecules and solid Br₂.", "Another structure of this formula, one from Alexandria in space group R3m, is level with the crystal, and has nearly the same volume.", "The magnetic order is undecided, since the lowest states are too close to rank with confidence.", "In its magnetic order, a distortion shifts atoms by up to 0.03 Å, which is averaged out in the structure that is given. Before that averaging, Pu has 3 H (1 at 2.26, 1 at 2.27 and 1 at 2.29 Å).", "Spin–orbit coupling changes the gap by at most a third, and on average narrows the direct gaps by under a third of the least one, so the bands are taken not to be inverted by it."]}, "run_times": {"relaxation_and_ground_state": ["r²SCAN+rVV10 single point, 10 runs (8 atoms, spin-polarised): from 28 s (128 k-points, light settings) to 3.0 min (192 k-points) on 4 vCPUs (Intel Xeon), summing to 9.9 min.", "r²SCAN+rVV10 single point, 15 runs (spin-polarised, light settings): from 12 s (16 atoms, 64 k-points) to 5.7 min (32 atoms, 32 k-points) on 16 vCPUs, summing to 27 min.", "r²SCAN+rVV10 relaxation, 8 runs (spin-polarised): from 20 s (8 atoms, 300 k-points, 2 steps) to 11 min (32 atoms, 48 k-points, 4 steps) on 16 vCPUs, summing to 25 min.", "r²SCAN+rVV10 relaxation, 2 runs (32 atoms, spin-polarised): 11 min (48 k-points, 2 steps) and 23 min (32 k-points, 9 steps) on 32 vCPUs (Intel Xeon).", "r²SCAN+rVV10 relaxation, with its SCF unconverged, 2 runs (32 atoms, spin-polarised): 2.9 min (32 k-points) and 6.0 min (48 k-points) on 16 vCPUs.", "r²SCAN+rVV10 single point with band energies, 3 runs (32 atoms, spin-polarised): from 6.1 min (48 k-points, bands at 26 k-points) to 10 min (20 k-points, bands at 13 k-points) on 16 vCPUs, summing to 24 min.", "r²SCAN+rVV10+SOC single point with band energies, 2 runs (32 atoms, 20 k-points): 49 min (bands at 13 k-points) and 3.7 h (with a search for the band edges over many further k-points) on 16 vCPUs.", "Together these used 114 vCPU-hours."]}}